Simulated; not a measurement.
{"fragment": "Al(N(CH3)2)2", "formula": "AlC4H12N2", "face": "D0₂₃-ZrAl₃(110)", "about": "Part of a network of reactions for the thermal atomic layer deposition of ZrAl3 on itself. The slab was cut from the crystal at rev-vdW-DF2's lattice (a = 4.007, c = 17.296 Å), and is 8.6 Å thick, with its lowest 57% of atoms held and Al outermost. In rev-vdW-DF2 it had the lowest surface energy of 26 endings of 5 low-index faces that aren't polar, each in its smallest cell, at chemical potentials midway between those of the film's equilibria with its two neighbouring solids. In rev-vdW-DF2's tests of this slab with Cl, CO and an adatom, a finer k-mesh than the energies' moved an energy of adsorption by up to 0.03 eV (1.9%), a wider cell (where the site was the same) by 0.01 eV (0.7%), and more held layers by 0.05 eV (3.6%), where the percentages are of those energies' mean size. The film is taken to be this form of the crystal, though it may grow in another, or be amorphous.", "method": "Plane-wave PAW DFT. rev-vdW-DF2 made the structures and vibrations, from starts that learned potentials proposed, and r²SCAN+rVV10, optB88-vdW and RPBE are single points on those structures. optB88-vdW is close kin to rev-vdW-DF2, so their agreement shows little, and RPBE has no dispersion, so it binds large fragments too weakly. A star marks what is adsorbed. Each fragment is alone in its cell on a clean face, where a film that grows is crowded and rough. Energies are electronic, with no zero-point energy unless they say so. The slab is Al66Zr18, with its lowest 48 atoms held, in a cell of 1.47 nm² by 25 Å, with a dipole correction. Its k-mesh is 2×2 shifted for structures and 3×3 shifted for energies, which are extrapolated from a Gaussian smearing of 0.2 eV. Each energy had a search for lower electronic states. rev-vdW-DF2's also tested for a magnet, and the other methods have spin only where it found one. Free molecules and solids were relaxed in rev-vdW-DF2 too, in cells and meshes of their own, and each method has one cutoff for them and the slab. Atoms count as bonded within 1.22 times the sum of their covalent radii plus 0.1 Å, and hollows of different stacking aren't told apart. Wavenumbers are with the slab held still, so by the reduced mass the stretch of a bond to one of its atoms is too low, by up to about half where that atom is much the lighter.", "search": "The learned potential PET-MAD relaxed 112 starts, which were made by docking it at random sites. It then tried 96 changes to the lowest. Another learned potential relaxed 144 more starts. DFT relaxed 2 of the proposed structures.", "known_errors": ["Against 9 binding energies of H, O and small molecules on Ru, Rh and Ir, derived from measurements, the mean absolute error was 0.33 eV (29% of the mean size) in rev-vdW-DF2, 0.49 (43%) in r²SCAN+rVV10, 0.33 (29%) in optB88-vdW and 0.29 (25%) in RPBE. In rev-vdW-DF2, all of them were too strong. RPBE's error is mostly that of NH₃ and two alkanes, which it binds too weakly or not at all. In rev-vdW-DF2, 7 differences between them of over 0.2 eV (0.61 on average) were 25% off, and 100% had the right sign. So rev-vdW-DF2 missed our pass mark (0.2 eV and 25%, with differences under 50% off and 85% right in sign). Trends between faces are barely tested. No measured case had a halogen, a precursor or a large ligand, or was on Mo or a compound.", "In all 26 whole reactions that were checked against tabulated enthalpies (of metal halides, carbonyls and RuO₄), all four methods put the way from the gaseous precursor to the film too far uphill, by a mean 1.6 to 1.9 eV a molecule (47% to 57% of the mean size). Their spread doesn't show this error, and how it's shared among the steps is unknown.", "A random 75 early fragments were searched again, about three times as hard and from another seed. In rev-vdW-DF2 that found a state over 0.1 eV lower (3% of a mean formation energy) in 6 of them, by at most 0.8 eV. The larger ones among them had had about 50 to 65 starts on PET-MAD, where later ones have 112."], "formation_energy_eV": {"reaction": "Al(solid) + 4 CH4(g) + 2 NH3(g) → Al(N(CH3)2)2* + 5 H2(g)", "rev-vdW-DF2": 1.09, "r²SCAN+rVV10": 1.5, "optB88-vdW": 0.88, "RPBE": 3.12, "range": "2.24 eV, 136% of their mean size (0.62 eV without RPBE)", "signs": "agree"}, "in_rev-vdW-DF2": {"bonded": "Al to 4 Al and 1 Zr; N to 1 Al (×2)", "bonds_to_the_slab_Å": {"Al1–Zr(s)": [2.68], "Al1–Al(s)": [2.79, 2.79, 2.9, 2.93], "N6–Al(s)": [2.12], "N15–Al(s)": [2.15]}, "own_bonds_Å": {"Al1–N6": 1.95, "C2–N6": 1.48, "N6–C7": 1.48, "Al1–N15": 1.95, "C11–N15": 1.48, "N15–C16": 1.48}, "bader_charge_e": -0.74, "bader_charges_e": {"Al1": 1.07, "C2": 0.28, "N6": -1.5, "C7": 0.29, "C11": 0.29, "N15": -1.49, "C16": 0.29}, "work_function_eV": {"clean": 4.21, "with_it": 3.4}, "d_band_centre_of_the_bonded_atoms_when_clean_eV": 1.24, "largest_move_of_a_slab_atom_Å": 0.23, "wavenumbers_cm-1": "78 85 86 103 122 147 177 183 191 234 240 246 255 266 277 326 363 396 415 498 541 884 885 1019 1020 1074 1075 1093 1095 1134 1135 1204 1205 1383 1383 1408 1410 1414 1416 1431 1432 1436 1439 1451 1455 2883 2885 2889 2891 2937 2939 2947 2951 2967 2976 2981 2981", "poses_and_their_eV_above_it_on_the_structures_mesh": [["Al to 4 Al and 1 Zr; N to 1 Al (×2)", 0.0], ["Al to 3 Al and 1 Zr; N to 1 Al (×2)", 0.22]], "structure_Å": "Al1 0.00 0.00 1.12; C2 -2.32 -1.05 2.56; H3 -1.87 -1.17 3.56; H4 -2.10 -1.95 1.96; H5 -3.41 -0.97 2.68; N6 -1.78 0.16 1.89; C7 -2.07 1.35 2.72; H8 -1.68 2.26 2.24; H9 -1.62 1.25 3.72; H10 -3.16 1.47 2.84; C11 2.14 1.25 2.66; H12 2.00 2.06 1.92; H13 3.21 1.20 2.92; H14 1.57 1.50 3.57; N15 1.69 -0.04 2.09; C16 1.88 -1.11 3.10; H17 2.95 -1.20 3.36; H18 1.31 -0.89 4.02; H19 1.55 -2.08 2.69; Zr(s) 0.16 -0.10 -1.56; Al(s) 2.58 -0.51 0.20; Al(s) 0.61 -2.60 -0.02; Al(s) -2.48 0.40 -0.10; Al(s) -0.39 2.51 -0.34"}, "run_times": ["a search for a fragment's poses with the learned potential PET-MAD (103 atoms): 1,070 s on 16 vCPUs (Intel Xeon).", "relaxations with a learned potential, and not DFT (103 atoms): 28 s on one shared H100.", "rev-vdW-DF2 relaxation of a slab, 3 runs (84 to 103 atoms): 34 to 183 s each on 16 vCPUs (AMD EPYC, Intel Xeon).", "rev-vdW-DF2 single point on a slab, with a search for lower electronic states, 3 runs (84 to 103 atoms): 63 to 272 s each on 16 vCPUs (AMD EPYC, Intel Xeon).", "r²SCAN+rVV10 single point on a slab, with a search for lower electronic states, 2 runs (84 to 103 atoms): 99 to 224 s each on 16 vCPUs (AMD EPYC, Intel Xeon).", "optB88-vdW single point on a slab, with a search for lower electronic states, 2 runs (84 to 103 atoms): 36 to 56 s each on 16 vCPUs (AMD EPYC).", "RPBE single point on a slab, with a search for lower electronic states, 2 runs (84 to 103 atoms): 31 to 47 s each on 16 vCPUs (AMD EPYC).", "rev-vdW-DF2 force constants of an adsorbate by finite differences in the DFT code, 4 runs (103 atoms): 431 to 953 s each on 16 vCPUs (AMD EPYC, Intel Xeon)."]}